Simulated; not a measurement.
{"formula": "K2NaSbSe4", "space_group": "I-42m", "property": "spin–orbit splittings at the band edges", "method": {"name": "r²SCAN with spin–orbit coupling", "program": "dft", "known_error": "In our tests on 11 semiconductors with no atom heavier than tellurium, r²SCAN's split-off energies were typically 5% under the measured ones (in Carrier and Wei, arXiv:cond-mat/0403409), while its gaps are usually too narrow, and its spin splittings have had only one test against measurement (Sakano et al., arXiv:1205.3005)."}, "notes": ["The bands, and so the gap, were made self-consistent with spin–orbit coupling, with no atom moved.", "Coordinates of k are in the reciprocal axes of the conventional cell.", "The remaining notes are on the crystal's structure and ground state.", "The gap in r²SCAN+rVV10 is typically 20 to 30% too narrow, by our tests."], "values": {"r²SCAN_gap_without_the_coupling_eV": 1.68, "r²SCAN_gap_with_the_coupling_eV": 1.62, "valence_top_at": "zone-boundary point k = (1, 0, 0)", "conduction_bottom_at": "zone-boundary point k = (1, 0, 0)", "valence_split_off_energy_eV": 0.2, "valence_spin_splitting_meV": 0, "valence_spin_splitting_coefficient_α_eV_Å": 0.09, "conduction_spin_splitting_meV": 0, "conduction_spin_splitting_coefficient_α_eV_Å": "under 0.05"}, "structure": {"cell": {"a": 7.982, "c": 7.302}, "sites": [["K", "4c", 0, 0.5, 0], ["Na", "2a", 0, 0, 0], ["Sb", "2b", 0, 0, 0.5], ["Se", "8i", 0.1773, 0.1773, 0.2946]], "relaxed_in": "r²SCAN+rVV10", "starting_structure": "a guess, made by putting other elements into another crystal's structure, and relaxing or resizing it with learned potentials"}, "ground_state": {"method": "r²SCAN+rVV10", "program": "dft", "energy_above_hull_meV_per_atom": 0, "magnetic_order": "none"}, "notes_on_the_results": {"notes": ["Without the coupling, the valence edge at the zone-boundary point k = (1, 0, 0) has three levels within 159 meV. With it, the second pair of levels there lies 89 meV lower than the first, and the third 292 meV lower. That fits one threefold level which the crystal field has split, with a split-off energy of 204 meV, though the levels' orbitals weren't examined.", "Without the coupling, the conduction edge isn't a threefold level that lies clear of the other bands, so it gets no split-off energy.", "Spins at the valence edge: the band's two branches lie within 1 meV of each other. Near the zone-boundary point k = (1, 0, 0) they part by 2αk, with a linear coefficient α of 0.09 eV Å across [0 0 1] and next to nothing along it. The two branches carry next to no spin.", "Spins at the conduction edge: the band's two branches lie within 1 meV of each other. Near the zone-boundary point k = (1, 0, 0) they have no splitting that is linear in k, or one with a coefficient under 0.05 eV Å. The fit gives about 0.012, which is too small to be resolved here."]}, "run_times": {"this_property": ["r²SCAN single point, 2 runs (8 atoms): 9 s (45 k-points) and 15 s (192 k-points) on 4 vCPUs (AMD EPYC).", "r²SCAN single point with band energies, 2 runs (8 atoms, 45 k-points): 8 s (bands at 3 k-points) and 13 s (bands at 34 k-points) on 4 vCPUs (AMD EPYC).", "r²SCAN+SOC single point with band energies (8 atoms, 45 k-points, with a search for the band edges over many further k-points): 29 s on 16 vCPUs (AMD EPYC).", "Together these used 11 vCPU-minutes."]}}